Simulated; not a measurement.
{"formula": "LaCrSeO6", "space_group": "P-31c", "property": "refractive index and optical absorption", "method": {"name": "r²SCAN+U by independent particles, moved to HSE06's gap, without excitons, local fields, phonons or spin–orbit coupling", "program": "dft", "known_error": "We have no test on magnets, and in our tests on 54 other crystals with direct gaps over 1.2 eV, it missed the refractive index measured below the gap by 3% on average."}, "notes": ["In a magnet one shift for all transitions is crude, and those within an ion's own shell, which colour many such crystals, are missing. r²SCAN+U misplaces the f levels of La, so the transitions from or to them are unreliable.", "The onsets share the error of HSE06's gap. In our tests on 44 magnetic insulators of 3d metals, HSE06 missed the measured gap, mostly an edge of absorption, by 0.7 eV on average, and was usually too wide.", "The remaining notes are on the crystal's structure and ground state.", "In our tests on oxides, the gap in r²SCAN with a U missed measured ones by 0.5 eV on average, and was about as often too wide as too narrow.", "r²SCAN+U can choose the wrong magnetic order, or give one to a crystal that really has none."], "caution": "Some of these results are doubtful; see the notes after them.", "structure": {"cell": {"a": 5.02, "c": 10.336}, "sites": [["La", "2b", 0, 0, 0], ["Cr", "2c", "1/3", "2/3", 0.25], ["Se", "2d", "2/3", "1/3", 0.25], ["O", "12i", 0.0246, 0.3871, 0.6498]], "relaxed_in": "r²SCAN+U (U = 1 eV on Cr)", "starting_structure": "a calculated one from the Open Quantum Materials Database"}, "values": {"refractive_index_at_long_wavelengths": 1.99, "electronic_permittivity": 3.94, "refractive_index_at_589_nm": 2.03, "refractive_index_at_589_nm_by_polarisation": {"across c": 2.05, "along c": 1.97}, "birefringence_at_long_wavelengths": 0.068, "birefringence_at_589_nm": 0.083, "abbe_number": 32, "onset_of_direct_absorption_at_1_per_μm_eV": 3.94, "onset_above_band_gap_eV": 0.07, "onset_of_direct_absorption_at_10_per_μm_eV": 4.32, "direct_absorption_at_589_nm_per_μm": 0, "efficiency_of_an_ideal_solar_cell_0.5_μm_thick_by_direct_absorption_percent": 0.1}, "ground_state": {"method": "r²SCAN+U", "program": "dft", "energy_above_hull_meV_per_atom": 52, "magnetic_order": "antiferromagnetic"}, "notes_on_the_results": {"notes": ["Every transition is moved up by 1.33 eV, which makes the least direct gap 3.90 eV, as in HSE06. The band gap in HSE06 is 3.87 eV, and without phonons nothing is absorbed between the two.", "The transition across r²SCAN+U's least direct gap is weak: its Kane energy 2|p|²/m is 0.03 eV, as a mean over polarisations (0.04 across c and 0.01 along c). The first transition at that point whose mean Kane energy is 1 eV or more lies 2.40 eV higher.", "Some polarisation reaches 1 per μm at 3.92 eV, and at 4.30 eV all of them do, a spread of 0.38 eV. By axis, it is first reached at 3.92 eV across c and 4.29 eV along c.", "Up to 11 eV, the mean ε₂, smoothed, has peaks of 1.1 at 4.4 eV, 3.6 at 6.7 eV and 4.5 at 8.8 eV.", "The order of its spins splits polarisations that the given structure makes alike, so the spread of the onsets is unsure, and the birefringence may owe something to that order."]}, "run_times": {"this_property": ["HSE06 single point with band energies (36 atoms, 15 k-points, bands at 5 k-points, spin-polarised): 19 min on 16 vCPUs (AMD EPYC).", "r²SCAN+U single point with independent-particle optics, 2 runs (36 atoms, 128 k-points, spin-polarised): 61 s (1 k-point for the optics, 123 empty bands) and 1.9 h (168 empty bands) on 16 vCPUs (AMD EPYC).", "Together these used 36 vCPU-hours."]}}